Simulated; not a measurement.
{"formula": "Ba2EuTaO6", "space_group": "R-3", "property": "refractive index and optical absorption", "method": {"name": "r²SCAN by independent particles, moved to HSE06's gap, without excitons, local fields, phonons or spin–orbit coupling", "program": "dft", "known_error": "We have no test on magnets, and in our tests on 54 other crystals with direct gaps over 1.2 eV, it missed the refractive index measured below the gap by 3% on average."}, "notes": ["Spin–orbit coupling, which is left out, splits a partly filled f shell, and may change the gap and this spectrum markedly.", "The onsets share the error of HSE06's gap. We have no test on trivalent europium, whose empty 4f level may set the gap, and in our tests on three chalcogenides of divalent europium, whose gaps start from 4f levels, HSE06 was 1 to 1.5 eV narrower than the measured gap.", "Coordinates of k are in the reciprocal axes of the conventional cell.", "The remaining notes are on the crystal's structure and ground state.", "r²SCAN puts Eu's filled 4f levels too high, which narrows the gap of a compound of divalent Eu or closes it, and its volume can be 5% too small. It also binds trivalent Eu too weakly, by about 0.6 eV for each Eu atom beyond its usual error, in our test against measurement.", "Beside the open 4f shell of trivalent Ce, Eu or Yb, the gap in r²SCAN usually opens at the 4f levels, and was 4 to 8 times too narrow in our tests on five oxides.", "r²SCAN can choose the wrong magnetic order, or give one to a crystal that really has none."], "caution": "Some of these results are doubtful; see the notes after them.", "structure": {"cell": {"a": 6.053, "c": 14.618}, "sites": [["Ba", "6c", 0, 0, 0.2512], ["Eu", "3a", 0, 0, 0], ["Ta", "3b", 0, 0, 0.5], ["O", "18f", 0.0258, 0.4693, 0.2453]], "relaxed_in": "r²SCAN", "starting_structure": "a guess, made by putting other elements into another crystal's structure, and relaxing or resizing it with learned potentials"}, "values": {"refractive_index_at_long_wavelengths": 1.94, "electronic_permittivity": 3.76, "refractive_index_at_589_nm": 1.97, "refractive_index_at_589_nm_by_polarisation": {"across c": 1.98, "along c": 1.97}, "birefringence_at_long_wavelengths": 0.005, "birefringence_at_589_nm": 0.003, "abbe_number": 36, "onset_of_direct_absorption_at_1_per_μm_eV": 3.83, "onset_above_band_gap_eV": 0.15, "onset_of_direct_absorption_at_10_per_μm_eV": 3.86, "direct_absorption_at_589_nm_per_μm": 0, "efficiency_of_an_ideal_solar_cell_0.5_μm_thick_by_direct_absorption_percent": 0.2}, "ground_state": {"method": "r²SCAN", "program": "dft", "energy_above_hull_meV_per_atom": 0, "magnetic_order": "ferromagnetic", "kind_of_order_is_decided_in_this_method": false}, "notes_on_the_results": {"notes": ["Every transition is moved up by 3.04 eV, which makes the least direct gap 3.83 eV, as in HSE06. The band gap in HSE06 is 3.68 eV, and without phonons nothing is absorbed between the two.", "The transition across r²SCAN's least direct gap, at a point near k = (0.19, 0.22, 0.04), is forbidden or nearly so: its Kane energy 2|p|²/m is under 0.01 eV. No transition at that point up to 3.0 eV higher has a mean Kane energy of 1 eV. But absorption is strong just above that gap, so the transition across the least direct gap doesn't describe the edge.", "Up to 11 eV, the mean ε₂, smoothed by 0.1 eV, has 6 peaks, of which the lowest in energy and the most prominent are 1.5 at 3.9 eV, 0.77 at 5.6 eV, 5.8 at 8.9 eV and 4.6 at 10.1 eV.", "The shift exceeds the gap that it corrects, so the strength of the absorption near the edge is uncertain. Where that absorption is strong, the index is uncertain too, even at long wavelengths. In a magnet one shift for all transitions is crude, and those within an ion's own shell, which colour many such crystals, are missing. r²SCAN misplaces the f levels of Eu, so the transitions from or to them are unreliable.", "The remaining notes are on the crystal's structure and ground state.", "Its Eu has a moment of about 6 μB, which marks it as trivalent, or nearly so. The real trivalent ion has no moment in its ground state, since its orbital moment, which is left out here, cancels its spin. r²SCAN also puts its one empty majority-spin 4f level at or just above the Fermi level, which closes any real gap or makes it far too narrow.", "The magnetic order is undecided, since the lowest states are too close to rank with confidence.", "The gap depends on the order: in r²SCAN and on the same k-points, another state, with opposed spins and no net moment, has a gap that is 0.06 eV wider."]}, "run_times": {"this_property": ["HSE06 single point with band energies (10 atoms, 50 k-points, bands at 3 k-points, spin-polarised): 36 s on 16 vCPUs (Intel Xeon).", "r²SCAN single point with independent-particle optics (10 atoms, 324 k-points, 106 bands, k·p interpolation between the k-points, spin-polarised): 36 s on 16 vCPUs (Intel Xeon).", "r²SCAN single point with independent-particle optics (10 atoms, 324 k-points, 1 k-point for the optics, 41 empty bands, spin-polarised): 54 s on 16 vCPUs (Intel Xeon).", "Together these used 34 vCPU-minutes."]}}